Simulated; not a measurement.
{"reaction": "Ag(tfac) → Ag + tfac", "what": "Loss of tfac from (trifluoroacetylacetonato)silver as a radical, in the gas", "ligands": {"tfac": "trifluoroacetylacetonato"}, "about": "Each species is calculated as one uncharged molecule in vacuum, in its lowest form found, whatever its form in a real solid, liquid or vapour. Molecules are chosen to fill series, and some have never been made.", "series": ["Loss of tfac from M(tfac) as a radical, in the gas", "Loss of X from AgX as a radical, in the gas"], "method": {"program": "The DFT code, in Gaussian basis sets, with all electrons and scalar relativity (X2C).", "structures": "Shapes, conformers and spins were searched with the learned potential OrbMol-v2. The lowest few of each spin were then relaxed in PBE0-D3(BJ), which also gave the harmonic vibrations. That used x2c-TZVPPall on C and H, and the energies' basis on other atoms.", "energies": "Single points on those structures, each with a search for lower electronic states, in x2c-TZVPPall (quadruple zeta from K on) with added diffuse functions, and with no counterpoise correction. Open shells are unrestricted, and so is a singlet where that lowers it. Each species has the spin that is lowest in ωB97M-V, which is the main method. ωB97M(2) is a double hybrid. Its second-order term can fail badly for a partly filled d shell, above all in the first row.", "CCSD(T)": "On restricted Hartree–Fock orbitals, in x2c-TZVPPall, plus MP2's change on going to x2c-QZVPPall with added diffuse functions. Hf to Hg instead have cc-pwCVTZ-PP and cc-pwCVQZ-PP, with core potentials. The valence is correlated, with any shells just under it, and the rest is frozen. It isn't extrapolated to a complete basis.", "thermal_terms": "An ideal gas at 1 bar, of rigid rotors with PBE0-D3(BJ)'s unscaled harmonic vibrations. The entropy of modes under about 100 cm⁻¹ is damped by Grimme's formula. Only one conformer counts, so entropies and free energies of floppy molecules are rough. All the methods share these terms, and the spin–orbit shift.", "charges_and_bond_orders": "Intrinsic charges and spin populations come from the DFT code's own form of intrinsic atomic orbitals, and bond orders are Wiberg–Mayer indices in similar orbitals.", "spin_orbit_coupling": "Its shift is that of self-consistent two-component PBE0, in a triple-zeta basis with spin–orbit core potentials on heavy atoms. A light degenerate radical has its first-order lowering instead, and a free F, Cl or Br atom has its hydride's shift plus that lowering (an atom's from the DFT code's built-in PBE atom)."}, "check_against_measurements": "This reaction counts as unchecked, as the check had too few cases like it. On 30 measured transition metals' bond enthalpies (nearly all to F, Cl or methyl, and none of them to Zr or Hf), ωB97M-V is off by a mean of 18 kJ/mol (4.8%), and passes the marks that were set beforehand.", "check_of_the_search": "Of 139 random reactions that were searched again, with 2.5 times the effort and other random starts, 0 of 263 species and 2 of 32 saddles came out over 4 kJ/mol lower. The largest fall in a barrier was 41 kJ/mol (13%). The reaction enthalpies moved by a mean of 0.1 kJ/mol (0.04%). That leaves out 1 whose repeat hadn't ended.", "products_less_reactants": {"enthalpy_at_298_K_kJ_per_mol": {"ωB97M-V": 265.5, "PBE0-D3(BJ)": 239.4, "r²SCAN-D4": 247.8, "ωB97M(2)": 259.8, "CCSD(T)": 253.7}, "agreement": "The 5 values agree on its sign. They span 26 kJ/mol, or 10% of ωB97M-V's.", "its_parts_kJ_per_mol": {"ωB97M-V electronic energy": 269.9, "spin–orbit shift": 0.6, "PBE0-D3(BJ) zero-point energy": -7.0, "heating to 298 K": 2.0}, "PBE0-D3(BJ)_entropy_at_298_K_J_per_mol_K": 134, "ωB97M-V_Gibbs_energy_at_1_bar_kJ_per_mol": {"298 K": 225, "500 K": 197, "700 K": 169}, "D3(BJ)_dispersion's_part_of_PBE0's_value_kJ_per_mol": 8.2}, "the_broken_bond_in_PBE0-D3(BJ)": {"ligand": "tfac", "binds": "by 2 of its 2 possible donor atoms", "distances_Å": {"Ag–O": [2.186, 2.187]}, "sum_of_those_bonds'_orders": 0.46, "ligand's_intrinsic_charge_e": -0.77, "ligand's_Bader_charge_e": -0.73, "electronic_energy_to_part_the_unrelaxed_fragments_kJ_per_mol": 296, "their_relaxation_afterwards_kJ_per_mol": {"the rest": 0, "the ligand": -53}}, "ceilings_on_the_rate": {"method": "A rough ceiling, as no path was searched: the equilibrium constant, times the rate at which the two products would rejoin if every collision of hard spheres 5 Å across did so, and at most kT/h. A barrier to rejoining, a change of spin or the need to line up makes the real rate lower, perhaps by powers of ten. It's the forward rate alone, in the high-pressure limit, so a small molecule at a reactor's pressure can be far slower, and a surface far faster. The rates aren't checked against measurements, and an error of 10 kJ/mol changes one 8-fold at 300 °C. The methods share their entropies, whose error can be tenfold too, and isn't in the spread.", "200 °C": {"log10_of_the_rate_per_s": {"ωB97M-V": -12.5, "PBE0-D3(BJ)": -9.6, "r²SCAN-D4": -10.6, "ωB97M(2)": -11.9, "CCSD(T)": -11.2}, "spread_across_methods_in_powers_of_ten": 2.9, "in_ωB97M-V": {"set_by": "the products' parting", "ΔH_kJ_per_mol": 266, "log10_of_the_prefactor_of_exp(−ΔH/RT)_per_s": 16.8}}, "300 °C": {"log10_of_the_rate_per_s": {"ωB97M-V": -7.4, "PBE0-D3(BJ)": -5.0, "r²SCAN-D4": -5.8, "ωB97M(2)": -6.9, "CCSD(T)": -6.3}, "spread_across_methods_in_powers_of_ten": 2.4, "in_ωB97M-V": {"set_by": "the products' parting", "ΔH_kJ_per_mol": 266, "log10_of_the_prefactor_of_exp(−ΔH/RT)_per_s": 16.8}}, "400 °C": {"log10_of_the_rate_per_s": {"ωB97M-V": -3.8, "PBE0-D3(BJ)": -1.8, "r²SCAN-D4": -2.4, "ωB97M(2)": -3.4, "CCSD(T)": -2.9}, "spread_across_methods_in_powers_of_ten": 2.0, "in_ωB97M-V": {"set_by": "the products' parting", "ΔH_kJ_per_mol": 266, "log10_of_the_prefactor_of_exp(−ΔH/RT)_per_s": 16.8}}}, "species": [{"species": "Ag(tfac)", "name": "(trifluoroacetylacetonato)silver", "formula": "C5H4AgF3O2", "spin": "singlet", "spins_tried": ["singlet", "triplet"], "starts_relaxed": {"by the learned potential": 30, "by DFT, until clearly higher": 5}, "in_PBE0-D3(BJ)": {"bonds_to_the_centre": [{"ligand": "tfac", "count": 1, "binds": "by 2 of its 2 possible donor atoms", "distances_Å": {"Ag–O": [2.186, 2.187]}, "sum_of_those_bonds'_orders": 0.46, "ligand's_intrinsic_charge_e": -0.77}], "angles_degrees": {"O–Ag–O": [92]}, "centre's_charge_e": {"intrinsic": 0.77, "Bader": 0.73}, "dipole_moment_D": 4.22, "highest_filled_level_eV": -6.84, "orbital_gap_eV": 4.27, "zero_point_energy_kJ_per_mol": 233.7, "entropy_at_298_K_J_per_mol_K": 455, "strongest_harmonic_infrared_bands_[cm⁻¹,km/mol]": [[1185, 257], [1312, 395], [1528, 401], [1571, 235], [1683, 514]], "atoms_Å": "Ag 0.000 0.000 0.000; F 1.703 -0.030 4.512; C 1.955 -1.128 3.794; F 3.194 -1.528 4.099; F 1.116 -2.083 4.205; C 1.737 -0.840 2.292; O 0.561 -0.471 2.061; C 2.829 -1.026 1.453; C 2.917 -0.838 0.052; C 4.248 -1.109 -0.594; O 2.009 -0.462 -0.729; H 3.735 -1.357 1.934; H 4.988 -1.499 0.102; H 4.621 -0.180 -1.032; H 4.108 -1.815 -1.414"}}, {"species": "Ag", "name": "silver atom", "formula": "Ag", "spin": "doublet", "⟨S²⟩_in_ωB97M-V": 0.75, "in_PBE0-D3(BJ)": {"centre's_intrinsic_spin_population": 1.0, "dipole_moment_D": 0.0, "highest_filled_level_eV": -5.29, "orbital_gap_eV": 2.48, "zero_point_energy_kJ_per_mol": 0.0, "entropy_at_298_K_J_per_mol_K": 173, "atoms_Å": "Ag 0.000 0.000 0.000"}}, {"species": "tfac", "name": "the neutral radical of the trifluoroacetylacetonato ligand", "formula": "C5H4F3O2", "smiles": "CC(=O)C=C([O])C(F)(F)F", "spin": "doublet", "⟨S²⟩_in_ωB97M-V": 0.773}], "run_times": ["search over shapes, conformers and spins, with the learned potential OrbMol-v2, 2 runs (14 to 15 atoms): 53 to 66 s each on 4 vCPUs (AMD EPYC).", "PBE0-D3(BJ) relaxations and vibrations, in the DFT code, 2 runs (14 to 15 atoms): 89 to 619 s each on 8 vCPUs (AMD EPYC).", "single points in four functionals, with PBE0's charges and bond orders, in the DFT code, 2 runs (14 to 15 atoms): 87 to 254 s each on 8 vCPUs (AMD EPYC).", "PBE0-D3(BJ) relaxations and vibrations, in the DFT code (1 atoms): 11 s on 4 vCPUs (AMD EPYC).", "single points in four functionals, with PBE0's charges and bond orders, in the DFT code (1 atoms): 19 s on 4 vCPUs (AMD EPYC).", "PBE0 single points without and with spin–orbit coupling, in the DFT code (15 atoms): 18 s on 8 vCPUs (AMD EPYC).", "CCSD(T) in a triple-zeta basis, and MP2 in a quadruple-zeta one, in the DFT code (15 atoms): 1,097 s on 16 vCPUs (AMD EPYC).", "PBE0 single points without and with spin–orbit coupling, in the DFT code, 2 runs (1 to 14 atoms): 4 to 181 s each on 4 vCPUs (AMD EPYC).", "CCSD(T) in a triple-zeta basis, and MP2 in a quadruple-zeta one, in the DFT code (1 atoms): 6 s on 4 vCPUs (AMD EPYC).", "CCSD(T) in a triple-zeta basis, and MP2 in a quadruple-zeta one, in the DFT code, in which at least one calculation stopped for want of memory (14 atoms): 217 s on 16 vCPUs (AMD EPYC).", "CCSD(T) in a triple-zeta basis, and MP2 in a quadruple-zeta one, in the DFT code (14 atoms): 1,114 s on 32 vCPUs (AMD EPYC).", "PBE0-D3(BJ) single points of the two unrelaxed fragments, in the DFT code (14 atoms): 22 s on 4 vCPUs (AMD EPYC)."]}